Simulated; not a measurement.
{"formula": "Rb2UF6", "space_group": "Cmcm", "property": "band gap", "method": {"name": "HSE06, without phonons or spin–orbit coupling", "program": "dft", "known_error": "We have no test on such magnets, and in our tests on four magnetic dioxides of actinides HSE06 missed the measured gap by 0.3 eV on average."}, "notes": ["Spin–orbit coupling, which is left out, splits a partly filled f shell, and may change this gap markedly.", "Coordinates of k are in the reciprocal axes of the conventional cell.", "The remaining notes are on the crystal's structure and ground state.", "A real form can lie above another if it is made at high pressure or temperature. DFT can also misrank two forms, as r²SCAN puts rutile above anatase, and hcp Co above bcc.", "The ground state's moments on uranium are the spins alone, without the orbital moments that spin–orbit coupling brings. The real moments on uranium, and their order, may be quite different, or they may vanish.", "r²SCAN+U can choose the wrong magnetic order, or give one to a crystal that really has none."], "caution": "The crystal's structure or ground state is in some doubt; see the notes after the results.", "values": {"band_gap_eV": 3.43, "gap_type": "direct", "valence_top_at": "zone-boundary point k = (0, 1, 0)", "conduction_bottom_at": "zone-boundary point k = (0, 1, 0)", "least_direct_gap_eV": 3.43, "band_gap_with_spin_orbit_eV": null, "sizes_of_the_largest_moments_within_atomic_spheres_μB": {"U": 1.67}}, "structure": {"cell": {"a": 6.961, "b": 12.165, "c": 7.52}, "sites": [["Rb", "8f", 0, 0.1564, 0.0009], ["U", "4c", 0, 0.4476, 0.25], ["F", "8f", 0, 0.3984, 0.5437], ["F", "8g", 0.1951, 0.2978, 0.25], ["F", "8g", 0.2013, 0.0072, 0.25]], "relaxed_in": "r²SCAN+U (U = 1 eV on uranium)", "starting_structure": "a measured one from the Crystallography Open Database"}, "ground_state": {"method": "r²SCAN+U", "program": "dft", "energy_above_hull_meV_per_atom": 8, "band_gap_eV": 1.87, "band_gap_with_spin_orbit_eV": 1.71, "magnetic_order": "ferromagnetic", "kind_of_order_is_decided_in_this_method": false}, "notes_on_the_results": {"notes": ["Both edges belong to the majority spin.", "The valence bands are as high at the zone-boundary point k = (0.5, 0.5, 0), to within 0.01 eV.", "The conduction bands are as low at a point near k = (0, 0, 0.33), to within 0.01 eV.", "HSE06 with spin–orbit coupling isn't set up here for magnets. The change that the coupling makes in r²SCAN+U would leave a gap of 3.27 eV, but what it does to this partly filled shell there needn't hold in HSE06.", "The remaining notes are on the crystal's structure and ground state.", "The crystal lies 8 meV per atom above another structure of this formula, one built by analogy with a form of K₂UF₆, in space group Immm.", "The magnetic order is undecided, since the lowest states are too close to rank with confidence.", "An order of the f orbitals shifts atoms by up to 0.02 Å, which is averaged out in the structure that is given."]}, "run_times": {"this_property": ["HSE06 single point with band energies, 2 runs (18 atoms, 3×3×3 k-mesh, bands at 5 k-points, spin-polarised): 2.7 to 6.3 min each on 16 vCPUs.", "PBEsol+U single point, 3 runs (18 atoms, 12 k-points, spin-polarised): 10 to 32 s each on 4 vCPUs (AMD EPYC), summing to 64 s.", "PBEsol+U search for the lowest filling of the orbitals (18 atoms, 12 k-points, spin-polarised, light settings): 90 s on 4 vCPUs (AMD EPYC).", "Together these used 2.6 vCPU-hours."]}}